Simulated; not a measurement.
{"formula": "Sr2GaSbO6", "space_group": "I4/m", "property": "surface energy and band edges", "of": {"face": "(0 0 1)", "terminations": ["GaSbO4, with Sr2O2 at 1.99 Å beneath it as cut", "Sr2O2, with GaSbO4 at 1.99 Å beneath it as cut"]}, "method": {"name": "r²SCAN on a slab, with HSE06 for the band edges that are marked so", "program": "dft", "known_error": "In our tests on ten faces, ionisation energies were on average 0.4 eV off in HSE06 and 0.8 in r²SCAN, and up to 1.1 and 1.7 too low (MgO), and seven faces' affinities 0.3 and 0.4 eV off on average, and up to 0.9 and 1.2; the surface energy is untested."}, "notes": ["The band edges are the crystal's own, and leave out the face's states in the gap, which either side may hold.", "The cut breaks 26.1 Sr–O (2.61 to 2.99 Å), 3.3 Ga–O (2.00 Å) and 3.3 Sb–O (1.98 Å) bonds per nm², for the two new faces together.", "The slab's two sides differ, so its energy and stress are their means, and any pair of numbers is in the order of the terminations.", "The slab is bare and stoichiometric. A learned potential (PET-OMat) chose its cut and starting positions, from which r²SCAN relaxed it, with its middle held. A reconstruction may have been missed.", "The values leave out spin–orbit coupling.", "The remaining notes are on the crystal's structure and ground state.", "The gap in r²SCAN is typically 20 to 30% too narrow, by our tests."], "values": {"mean_surface_energy_J_per_m2": 1.32, "ionisation_energy_eV": [6.33, 4.14], "electron_affinity_eV": [4.09, 1.89], "ionisation_energy_hse06_eV": [6.97, 4.89], "electron_affinity_hse06_eV": [3.74, 1.65], "filled_surface_states_above_valence_top_eV": 0.33, "empty_surface_states_below_conduction_bottom_eV": 0.83, "mean_tensile_surface_stress_averaged_over_directions_N_per_m": 2.1, "outer_atoms_move_out_from_slab_middle_A": [{"Ga": -0.08, "Sb": -0.05, "O": -0.02}, {"O": 0.01, "Sr": -0.15}]}, "structure": {"cell": {"a": 5.535, "c": 7.961}, "sites": [["Sr", "4d", 0, 0.5, 0.25], ["Ga", "2a", 0, 0, 0], ["Sb", "2b", 0, 0, 0.5], ["O", "4e", 0, 0, 0.2513], ["O", "8h", 0.2151, 0.2847, 0]], "relaxed_in": "r²SCAN", "starting_structure": "a calculated one from the Materials Project", "slab": {"atoms": 50, "thickness_A": 19.9, "surface_cell": {"a": 5.54, "b": 5.54, "gamma": 90.0}}}, "ground_state": {"method": "r²SCAN", "program": "dft", "energy_above_hull_meV_per_atom": 0, "magnetic_order": "none"}, "run_times": {"this_property": ["The learned potential PET-OMat, first guess at the structure, which DFT may not use (10 atoms): 8 s on 4 vCPUs (Intel Xeon).", "The learned potential PET-OMat, screening and relaxations of candidate slabs, 3 runs (at most 128 atoms): from 54 s (1 face) to 12 min (12 faces) on 16 vCPUs (AMD EPYC), summing to 14 min.", "r²SCAN relaxation in a fixed cell, 2 runs (9 k-points, cell with vacuum): 46 s (30 atoms, 5 steps) and 62 s (40 atoms, 8 steps) on 4 vCPUs (Intel Xeon).", "r²SCAN relaxation in a fixed cell (60 atoms, 6 k-points, cell with vacuum, 6 steps): 5 s on one H100 GPU.", "r²SCAN single point, 5 runs: from 7 s (10 atoms, 108 k-points) to 73 s (40 atoms, 12 k-points, cell with vacuum) on 4 vCPUs, summing to 2.4 min.", "r²SCAN single point (60 atoms, 12 k-points, cell with vacuum): 17 s on 16 vCPUs (AMD EPYC).", "r²SCAN relaxation in a fixed cell, 3 runs (cell with vacuum): from 23 s (50 atoms, 9 k-points, 7 steps) to 47 s (100 atoms, 6 k-points, 7 steps) on 16 vCPUs (AMD EPYC), summing to 1.7 min.", "r²SCAN single point, 5 runs (cell with vacuum): from 15 s (50 atoms, 16 k-points) to 57 s (100 atoms, 12 k-points) on 16 vCPUs (AMD EPYC), summing to 2.1 min.", "r²SCAN single point, 2 runs (cell with vacuum): 20 s (30 atoms, 9 k-points) and 31 s (40 atoms, 6 k-points) on 4 vCPUs (AMD EPYC).", "r²SCAN single point with band energies, 3 runs (cell with vacuum): from 32 s (50 atoms, 16 k-points, bands at 20 k-points) to 2.0 min (100 atoms, 12 k-points, bands at 22 k-points) on 16 vCPUs (AMD EPYC), summing to 3.5 min.", "r²SCAN single point with band energies (10 atoms, 4×4×4 k-mesh, bands at 1 k-point): 6 s on 4 vCPUs (AMD EPYC).", "HSE06 single point with band energies (10 atoms, 4×4×4 k-mesh, bands at 2 k-points): 12 s on 16 vCPUs (AMD EPYC).", "HSE06 single point, 3 runs (cell with vacuum): from 30 s (30 atoms, 9 k-points) to 2.7 min (60 atoms, 6 k-points) on 16 vCPUs (AMD EPYC), summing to 4.1 min.", "Together these used 7.3 vCPU-hours and 5 s of an H100.", "These runs were for 3 cuts of its faces together."]}}